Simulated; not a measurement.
{"material": "amorphous SiO₂/largely crystalline HfO₂ with an oxide layer of 50% Gd and 50% Nb", "family": "dipole layers between amorphous silica and largely crystalline hafnia", "design": {"dopant": "Nb", "codopant": "Gd", "share": 50}, "added_cations_1e14_per_cm2": {"Gd": 3.63, "Nb": 3.63}, "method": "Learned potentials made this structure. NEP89 quenched the two films, and PET-MAD relaxed them, and then, with every mass set to 25 u, melted the middle of the stack at 5000 K, held it at 3200 K for 4.5 ps, cooled it to 1400 K in 9 ps and then to 100 K, and relaxed it. r²SCAN in VASP at 420 eV (PAW, Γ point, dipole correction) then relaxed it for up to 12 steps, towards 0.12 eV/Å. Atoms tagged 0 stayed where the potentials put them, and those tagged 2 moved as one body. A threshold shift is the vacuum step of a blank, which is the same stack with a layer of HfO₂, less this stack's. The learned potential is poor for open 4f shells, so it melted Y in place of Gd, and only the DFT relaxation tells the two apart. There Gd is trivalent, with its 4f electrons held in the core, so their levels are left out of the gap. Our DFT code has no PAW file of Eu, Gd or Yb with 4f in the core, so VASP calculated these cells. The undoped ones are our DFT code's.", "check_against_measurements": "This method missed its check: for six elements, differences between mean shifts were 0.32 V off, where 0.25 was allowed and predicting no change gives 0.44. That supports a large change's direction, and not its size. The other quantities are unchecked. Measured with Gd alone, in other stacks: about −0.35 V from a cap of unknown dose, though +0.11 V without the gate's silicon overlayer (Caraveo-Frescas et al., Applied Physics Letters, 2012). No measured shift was compared for Nb.", "limits": "There is no silicon channel, gate metal or fixed charge, and the layer was put at the interface by hand. The potentials have no explicit long-range electrostatics. PET-MAD's energies favour large dipoles more than r²SCAN's do, so it probably exaggerates differences between layers. The slab's free faces can set its gap. The melt's height is fixed by an assumed volume for each oxide, which the added thickness mostly repeats.", "note": "This is one small glass. Its step scatters from glass to glass by 0.6 to 1.2 V, depending on the layer, so only the mean of many is a prediction. A state's shares are of its weight inside VASP's PAW spheres, and another division would give other shares.", "zero_of_the_shifts": "The blank only adds HfO₂ to HfO₂, which should shift nothing, yet its vacuum step lies 0.26 ± 0.05 V from that of the stack with no layer, for an unknown cause. So the zero of these shifts is unsure by about that much, and those from the blank were mostly more negative than the measured ones. This layer's mean shift is negative from the blank and positive from the stack with no layer, so the calculation doesn't show which way it moves a threshold.", "threshold_shift_of_all_cells_V": {"mean": -0.213, "standard_error": 0.074, "cells": 127, "mean_from_the_stack_with_no_layer": 0.05}, "r2SCAN": {"vacuum_step_hafnia_less_silica_eV": -2.086, "slab_gap_eV": 2.806, "highest_filled_state_shares": {"O": 0.93, "Si": 0.0, "Hf": 0.01, "Gd": 0.01, "Nb": 0.05}, "lowest_empty_state_shares": {"O": 0.14, "Si": 0.0, "Hf": 0.06, "Gd": 0.02, "Nb": 0.77}, "threshold_shift_V": 1.07, "largest_force_left_eV_per_angstrom": 0.153, "dopants": {"Gd": {"effective_coordination_number": 5.33, "oxygen_bond_angstrom": 2.314, "share_of_its_oxygens_on_Si": 0.19, "share_of_its_oxygens_on_Hf": 0.67}, "Nb": {"effective_coordination_number": 5.18, "oxygen_bond_angstrom": 1.975, "share_of_its_oxygens_on_Si": 0.09, "share_of_its_oxygens_on_Hf": 0.77}}, "Si_O_Si_bridges": 45, "oxygens_on_one_Si": 6, "O_O_bonds": 0}, "structure_from_the_learned_potentials": {"cell_angstrom": [10.5, 10.5, 30.0], "elements": "O Si O O O Si Si Si Si O O Si O O O O Si O O O O O O Si O Si O O O O O Si O O O O Si O O Si O O Si O Si Si O O O Si Si Si Si O Si Si O Si O O O Si Si O O O O O O O O O O Hf O O O Hf Hf Hf O O O Hf O O O O Hf Hf Hf Hf O Hf Hf O O O O O Hf Hf O O O Hf Hf Hf O O O O O O O Hf O O O O O O O Hf O O Hf Hf Hf O O Hf O O O O Hf O O O O O O Hf Gd O O O Gd O Gd O Gd Nb O Nb O O Nb O O O O O O O O Nb", "tags": "100111011111110000011000110101110111101010111000010100011101000001110001222211122121211111112122112221212221222211121112211212122111221122112212111111111111111111111111", "positions_angstrom": [[7.594, 0.783, 12.303], [4.524, 10.298, 6.03], [1.972, 4.996, 6.576], [3.423, 0.021, 10.09], [3.896, 4.342, 13.17], [4.386, 3.078, 12.249], [3.104, 3.962, 7.147], [0.215, 6.315, 13.778], [5.839, 7.357, 10.199], [0.834, 8.232, 10.664], [9.799, 5.373, 12.813], [0.61, 8.984, 12.084], [3.566, 1.66, 12.171], [7.694, 4.849, 11.274], [4.598, 0.019, 7.668], [3.506, 0.895, 5.367], [0.924, 6.164, 7.042], [7.426, 4.479, 6.424], [9.435, 8.549, 8.74], [1.682, 5.673, 13.781], [6.036, 7.654, 11.795], [1.912, 10.171, 6.972], [0.801, 6.593, 8.611], [9.848, 1.529, 6.375], [0.513, 7.933, 13.365], [8.267, 4.769, 12.798], [3.828, 8.836, 5.806], [8.403, 3.121, 13.115], [4.62, 3.964, 6.48], [9.998, 6.48, 15.214], [4.743, 6.172, 10.003], [10.392, 7.505, 9.569], [3.237, 8.404, 8.325], [4.545, 3.622, 10.732], [5.229, 1.941, 17.375], [4.343, 9.604, 12.35], [3.27, 0.13, 11.725], [7.57, 10.186, 7.624], [7.489, 5.302, 14.07], [2.565, 8.672, 6.85], [9.622, 9.609, 12.082], [9.697, 3.078, 6.781], [7.17, 1.966, 13.336], [1.533, 3.091, 13.105], [4.893, 8.163, 12.849], [2.15, 1.126, 6.25], [9.974, 0.565, 7.688], [9.91, 5.659, 6.658], [6.497, 2.114, 7.011], [4.694, 4.64, 9.499], [7.138, 0.727, 6.44], [8.965, 0.477, 11.496], [8.919, 4.444, 7.129], [8.658, 4.427, 8.748], [4.135, 9.626, 8.953], [8.214, 5.547, 9.894], [5.404, 8.782, 9.557], [3.279, 5.748, 13.686], [6.092, 4.233, 8.626], [1.792, 10.094, 12.2], [2.488, 2.455, 7.146], [8.942, 10.105, 8.506], [6.124, 3.7, 7.082], [1.508, 7.546, 6.368], [8.492, 1.073, 5.595], [7.149, 6.717, 9.473], [8.634, 0.265, 9.935], [9.486, 6.433, 10.338], [3.309, 4.565, 8.612], [6.03, 0.002, 5.494], [0.724, 1.404, 5.518], [0.299, 0.866, 14.612], [3.595, 2.754, 22.815], [5.345, 3.871, 23.096], [0.098, 5.281, 22.614], [5.338, 5.242, 24.565], [1.915, 4.606, 20.658], [5.517, 8.12, 19.078], [7.117, 0.167, 20.535], [7.098, 1.288, 24.206], [7.096, 0.031, 22.624], [1.748, 1.622, 17.012], [1.844, 10.492, 24.578], [3.826, 5.568, 20.518], [7.092, 8.005, 22.807], [3.153, 10.114, 18.801], [1.849, 9.49, 20.929], [1.657, 1.59, 20.696], [10.247, 1.59, 16.467], [3.368, 0.575, 20.592], [7.08, 5.5, 20.469], [10.483, 5.409, 20.493], [3.583, 5.282, 22.614], [8.776, 2.831, 19.225], [8.849, 3.87, 23.099], [8.842, 5.244, 24.566], [7.13, 6.916, 18.909], [5.348, 4.092, 20.997], [8.85, 10.492, 24.576], [5.346, 10.492, 24.579], [5.343, 9.122, 23.106], [1.834, 8.452, 18.993], [3.592, 0.03, 22.622], [9.198, 10.375, 16.507], [0.098, 2.755, 22.817], [3.589, 6.533, 24.2], [1.846, 3.872, 23.103], [0.047, 0.356, 20.466], [0.097, 0.032, 22.618], [0.091, 8.006, 22.81], [5.349, 2.435, 24.625], [1.838, 7.685, 24.629], [8.813, 4.135, 20.969], [0.492, 7.072, 19.582], [7.079, 1.517, 18.968], [3.596, 1.285, 24.206], [3.78, 6.207, 15.198], [9.271, 7.584, 17.533], [5.312, 8.334, 14.396], [1.848, 2.434, 24.633], [5.343, 7.682, 24.628], [10.463, 9.47, 18.958], [10.244, 4.318, 18.828], [7.09, 6.535, 24.195], [6.004, 4.488, 16.361], [7.088, 5.281, 22.61], [3.553, 0.789, 17.174], [8.843, 9.123, 23.102], [0.097, 1.283, 24.206], [5.379, 9.405, 20.774], [5.36, 1.463, 20.685], [4.102, 8.399, 15.972], [7.099, 2.756, 22.812], [8.839, 7.684, 24.626], [4.459, 4.652, 18.821], [3.371, 7.317, 19.61], [1.841, 9.123, 23.103], [3.591, 8.005, 22.816], [8.802, 6.662, 20.647], [3.58, 2.161, 19.182], [1.842, 5.243, 24.576], [8.846, 2.435, 24.632], [8.85, 9.372, 20.977], [0.091, 6.536, 24.199], [1.704, 3.166, 18.677], [7.128, 1.484, 14.846], [7.034, 4.04, 19.036], [5.486, 6.711, 20.754], [10.454, 8.553, 15.997], [8.522, 2.612, 17.153], [8.326, 4.62, 15.919], [1.968, 8.271, 16.949], [7.083, 0.63, 16.822], [5.462, 2.758, 19.211], [3.699, 7.03, 12.772], [4.396, 5.16, 16.821], [10.019, 3.286, 15.233], [7.359, 9.375, 18.93], [0.045, 2.37, 13.495], [2.893, 4.103, 16.925], [4.721, 7.026, 17.441], [5.841, 2.704, 12.83], [10.395, 1.671, 18.728], [5.251, 9.518, 17.299], [8.822, 1.424, 20.759], [10.049, 1.632, 11.74], [3.389, 10.208, 15.578], [8.906, 8.065, 19.242]]}, "structure_after_r2SCAN": {"cell_angstrom": [10.5, 10.5, 30.0], "elements": "O Si O O O Si Si Si Si O O Si O O O O Si O O O O O O Si O Si O O O O O Si O O O O Si O O Si O O Si O Si Si O O O Si Si Si Si O Si Si O Si O O O Si Si O O O O O O O O O O Hf O O O Hf Hf Hf O O O Hf O O O O Hf Hf Hf Hf O Hf Hf O O O O O Hf Hf O O O Hf Hf Hf O O O O O O O Hf O O O O O O O Hf O O Hf Hf Hf O O Hf O O O O Hf O O O O O O Hf Gd O O O Gd O Gd O Gd Nb O Nb O O Nb O O O O O O O O Nb", "tags": "100111011111110000011000110101110111101010111000010100011101000001110001222211122121211111112122112221212221222211121112211212122111221122112212111111111111111111111111", "positions_angstrom": [[7.658, 0.767, 12.275], [4.524, 10.298, 6.03], [1.972, 4.996, 6.576], [3.447, 0.013, 10.102], [4.027, 4.314, 13.198], [4.442, 3.048, 12.236], [3.104, 3.962, 7.147], [0.328, 6.246, 13.692], [5.877, 7.347, 10.152], [0.861, 8.232, 10.635], [9.927, 5.25, 12.758], [0.677, 8.972, 12.058], [3.663, 1.608, 12.206], [7.732, 4.848, 11.272], [4.598, 0.019, 7.668], [3.506, 0.895, 5.367], [0.924, 6.164, 7.042], [7.426, 4.479, 6.424], [9.435, 8.549, 8.74], [1.809, 5.661, 13.66], [6.155, 7.647, 11.737], [1.912, 10.171, 6.972], [0.801, 6.593, 8.611], [9.848, 1.529, 6.375], [0.563, 7.881, 13.31], [8.342, 4.751, 12.772], [3.828, 8.836, 5.806], [8.455, 3.112, 13.111], [4.62, 3.964, 6.48], [10.164, 6.39, 15.152], [4.774, 6.162, 10.006], [10.393, 7.507, 9.561], [3.237, 8.404, 8.325], [4.533, 3.604, 10.722], [5.391, 1.868, 17.24], [4.453, 9.578, 12.328], [3.355, 0.093, 11.736], [7.57, 10.186, 7.624], [7.651, 5.363, 14.057], [2.565, 8.672, 6.85], [9.713, 9.641, 12.099], [9.697, 3.078, 6.781], [7.233, 1.952, 13.293], [1.674, 3.148, 12.823], [5.032, 8.147, 12.805], [2.15, 1.126, 6.25], [9.974, 0.565, 7.688], [9.91, 5.659, 6.658], [6.497, 2.114, 7.011], [4.696, 4.632, 9.497], [7.138, 0.727, 6.44], [9.026, 0.476, 11.472], [8.919, 4.444, 7.129], [8.658, 4.427, 8.748], [4.135, 9.626, 8.953], [8.233, 5.546, 9.884], [5.409, 8.767, 9.53], [3.404, 5.74, 13.617], [6.092, 4.233, 8.626], [1.893, 10.027, 12.215], [2.488, 2.455, 7.146], [8.942, 10.105, 8.506], [6.124, 3.7, 7.082], [1.508, 7.546, 6.368], [8.492, 1.073, 5.595], [7.173, 6.697, 9.422], [8.645, 0.239, 9.938], [9.492, 6.443, 10.353], [3.309, 4.565, 8.612], [6.03, 0.002, 5.494], [0.724, 1.404, 5.518], [0.463, 0.929, 14.447], [3.767, 2.726, 22.669], [5.517, 3.843, 22.95], [0.27, 5.253, 22.468], [5.511, 5.214, 24.419], [2.062, 4.562, 20.553], [5.701, 8.068, 18.959], [7.298, 0.121, 20.403], [7.27, 1.26, 24.06], [7.268, 0.003, 22.478], [1.918, 1.537, 16.879], [2.016, 10.463, 24.432], [3.971, 5.511, 20.386], [7.265, 7.977, 22.661], [3.279, 10.053, 18.678], [2.016, 9.433, 20.81], [1.844, 1.526, 20.608], [10.436, 1.584, 16.314], [3.536, 0.51, 20.458], [7.24, 5.447, 20.342], [10.638, 5.358, 20.364], [3.756, 5.254, 22.469], [8.965, 2.779, 19.092], [9.021, 3.841, 22.953], [9.014, 5.216, 24.42], [7.318, 6.866, 18.805], [5.518, 4.057, 20.863], [9.023, 10.464, 24.43], [5.518, 10.464, 24.433], [5.515, 9.094, 22.96], [1.993, 8.402, 18.889], [3.764, 0.002, 22.476], [9.426, 10.358, 16.363], [0.27, 2.726, 22.671], [3.761, 6.505, 24.054], [2.018, 3.844, 22.957], [0.238, 0.332, 20.33], [0.269, 0.004, 22.472], [0.264, 7.978, 22.664], [5.521, 2.406, 24.48], [2.01, 7.657, 24.484], [8.989, 4.076, 20.839], [0.61, 7.042, 19.469], [7.274, 1.47, 18.851], [3.769, 1.257, 24.06], [3.882, 6.218, 15.132], [9.407, 7.544, 17.38], [5.476, 8.295, 14.348], [2.02, 2.406, 24.487], [5.515, 7.654, 24.482], [10.659, 9.448, 18.822], [10.382, 4.313, 18.685], [7.262, 6.507, 24.049], [6.202, 4.441, 16.258], [7.26, 5.252, 22.464], [3.709, 0.714, 17.057], [9.016, 9.094, 22.956], [0.27, 1.255, 24.06], [5.548, 9.354, 20.65], [5.536, 1.396, 20.565], [4.252, 8.322, 15.906], [7.272, 2.728, 22.666], [9.011, 7.656, 24.481], [4.516, 4.554, 18.693], [3.478, 7.237, 19.515], [2.013, 9.094, 22.957], [3.763, 7.977, 22.67], [8.962, 6.589, 20.562], [3.734, 2.057, 19.05], [2.014, 5.214, 24.43], [9.019, 2.407, 24.487], [9.028, 9.33, 20.846], [0.264, 6.508, 24.054], [1.917, 3.183, 18.496], [7.191, 1.435, 14.787], [7.213, 4.009, 18.899], [5.637, 6.642, 20.577], [10.653, 8.519, 15.859], [8.714, 2.544, 17.043], [8.536, 4.668, 15.915], [2.146, 8.181, 16.874], [7.269, 0.506, 16.709], [5.633, 2.685, 19.067], [3.834, 7.018, 12.716], [4.564, 5.085, 16.687], [10.234, 3.329, 15.168], [7.511, 9.334, 18.811], [0.172, 2.467, 13.35], [3.083, 3.961, 16.67], [4.905, 6.956, 17.367], [5.92, 2.694, 12.775], [10.603, 1.663, 18.624], [5.374, 9.459, 17.232], [9.0, 1.368, 20.616], [10.095, 1.659, 11.642], [3.513, 10.105, 15.493], [9.1, 7.995, 19.137]]}, "run_times": ["melt and quench of 2 cells with the learned potential PET-MAD, 64 runs (168 atoms): 2,176 to 6,065 s each on 4 vCPUs (AMD EPYC, Intel Xeon).", "r²SCAN relaxation in VASP, 128 runs (168 atoms): 936 to 8,833 s each on 16 vCPUs (AMD EPYC, Intel Xeon).", "HSE06 single point in VASP, 4 runs (168 atoms): 1,689 to 2,091 s each on 16 vCPUs (AMD EPYC)."]}